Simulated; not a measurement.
{"formula": "Zn2NF", "space_group": "I-42d", "property": "effective masses", "method": {"name": "r²SCAN without spin–orbit coupling or phonons, as the bare bands' conductivity masses, averaged over each edge's carriers at 300 K", "program": "The DFT code and BoltzTraP2 26.3.1"}, "notes": ["A carrier's mass is the harmonic mean over directions.", "The distance to the next band is the least at one k-point, among the states within 0.1 eV of the edge.", "Coordinates of k are in the reciprocal axes of the conventional cell.", "The remaining notes are on the crystal's structure and ground state.", "The gap in r²SCAN is typically 20 to 30% too narrow, by our tests."], "caution": "Some of these results are doubtful; see the notes after them.", "structure": {"cell": {"a": 4.636, "c": 9.806}, "sites": [["Zn", "8d", 0.1866, 0.25, 0.125], ["N", "4a", 0, 0, 0], ["F", "4b", 0, 0, 0.5]], "relaxed_in": "r²SCAN", "starting_structure": "a calculated one from the Alexandria database"}, "values": {"electron_mass_mₑ": 0.23, "electron_masses_by_direction_mₑ": {"in the ab plane": 0.21, "along c": 0.26}, "electron_density_of_states_mass_mₑ": 0.22, "effective_density_of_conduction_states_at_300_K_per_cm3": 2.6e+18, "conduction_bottom_at": "Γ", "distance_to_the_next_conduction_band_eV": 3.3, "hole_mass_mₑ": 2.7, "hole_masses_by_direction_mₑ": {"in the ab plane": 3.8, "along c": 1.8}, "hole_density_of_states_mass_mₑ": 11, "effective_density_of_valence_states_at_300_K_per_cm3": 8.8e+20, "valence_top_at": "near k = (0.37, 0.37, 0)", "distance_to_the_next_valence_band_eV": 0.0}, "ground_state": {"method": "r²SCAN", "program": "dft", "energy_above_hull_meV_per_atom": 29, "magnetic_order": "none"}, "notes_on_the_results": {"notes": ["HSE06 puts the valence top at zone-boundary point k = (0.5, 0.5, 0), so the holes' masses may differ from these.", "The gap of these bands, 1.32 eV, is well under HSE06's with spin–orbit coupling, 2.34, so a light band's mass is probably too light.", "The remaining notes are on the crystal's structure and ground state.", "The crystal lies 29 meV per atom above another structure of this formula, one from our own calculations in space group Pbam."], "on_the_method": {"known_error": "These bands' gap is far from HSE06's, which our tests don't cover, and a light band's mass can then be off by a factor of two or more."}}, "run_times": {"this_property": ["r²SCAN single point with band energies, 5 runs (8 atoms, 75 k-points): from 5 s (bands at 1 k-point) to 24 s (bands at 282 k-points) on 4 vCPUs (AMD EPYC), summing to 65 s.", "r²SCAN single point with band energies, 2 runs (8 atoms, 75 k-points, bands at 320 k-points): 8 to 9 s each on 16 vCPUs (AMD EPYC).", "BoltzTraP2, band interpolation and Boltzmann transport (8 atoms, 4 bands, 608 irreducible k-points): 31 s on 4 vCPUs (Intel Xeon).", "Together these used 11 vCPU-minutes."]}}